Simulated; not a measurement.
{"formula": "NiP2O6", "space_group": "C2/c", "property": "band gap", "method": {"name": "HSE06, without phonons or spin–orbit coupling", "program": "dft", "known_error": "In our tests on 44 magnetic insulators of 3d metals, HSE06 missed the measured gap, mostly an edge of absorption, by 0.7 eV on average, and was usually too wide."}, "notes": ["Whether the gap is direct is judged in the zone of the magnetic cell, which is twice as large as the crystal's primitive cell and folds its bands.", "Excitations within a partly filled d shell can absorb light far below this gap.", "The remaining notes are on the crystal's structure and ground state.", "A crystal with this formula and space group has been made, but this one began from another, predicted structure, and needn't have the same arrangement of atoms.", "r²SCAN+U can choose the wrong magnetic order, or give one to a crystal that really has none."], "structure": {"cell": {"a": 9.63, "b": 8.739, "c": 4.994, "beta": 108.16}, "sites": [["Ni", "4e", 0, 0.1038, 0.25], ["P", "8f", 0.2114, 0.4086, 0.239], ["O", "8f", 0.1246, 0.0752, 0.6619], ["O", "8f", 0.1476, 0.2533, 0.1919], ["O", "8f", 0.1466, 0.495, 0.4566]], "relaxed_in": "r²SCAN+U (U = 2.4 eV on Ni)", "starting_structure": "a calculated one from the Alexandria database"}, "values": {"band_gap_eV": 5.97, "gap_type": "direct", "least_direct_gap_eV": 5.97, "sizes_of_the_largest_moments_within_atomic_spheres_μB": {"Ni": 1.75}}, "ground_state": {"method": "r²SCAN+U", "program": "dft", "energy_above_hull_meV_per_atom": 0, "band_gap_eV": 4.78, "magnetic_order": "antiferromagnetic"}, "run_times": {"this_property": ["HSE06 single point with band energies (36 atoms, 16 k-points, bands at 4 k-points, spin-polarised): 63 s on 16 vCPUs (AMD EPYC)."]}}